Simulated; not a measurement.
{"step": "H2O* → OH* + H*", "covered_by": "CH2CHCH2*, 3 in the cell, or 2.9 a nm²", "face": "Ru(0001)", "about": "Part of a network of reactions for the thermal atomic layer deposition of Ru on itself. The slab was cut from the crystal at rev-vdW-DF2's lattice (a = 2.711, c = 4.276 Å), and is 6.4 Å thick, with its lowest 50% of atoms held. In rev-vdW-DF2's tests of this slab with Cl, CO and an adatom, a finer k-mesh than the energies' moved an energy of adsorption by up to 0.01 eV (0.5%), a wider cell (where the site was the same) by 0.01 eV (0.6%), and more held layers by 0.07 eV (3.3%), where the percentages are of those energies' mean size.", "method": "Plane-wave PAW DFT in our DFT code. rev-vdW-DF2 made the structures and vibrations, from starts that learned potentials proposed, and r²SCAN+rVV10, optB88-vdW and RPBE are single points on those structures. optB88-vdW is close kin to rev-vdW-DF2, so their agreement shows little. RPBE has no dispersion, so it binds large fragments too weakly, to the slab and to each other. A star marks what is adsorbed. Energies are electronic, with no zero-point energy unless they say so. PET-MAD ran with D3 dispersion. The slab is Ru64, with its lowest 32 atoms held, in a cell of 1.02 nm² by 22.5 Å, with a dipole correction. Its k-mesh is 2×2 shifted for structures and 3×3 shifted for energies, which are extrapolated from a Gaussian smearing of 0.2 eV. Each energy had a search for lower electronic states. rev-vdW-DF2's also tested for a magnet, and the other methods have spin only where it found one. In a bond or a structure the slab's atoms are marked (s) and the layer's (l), and z is from the slab's highest atom under the layer alone. Atoms count as bonded within 1.22 times the sum of their covalent radii plus 0.1 Å, and hollows of different stacking aren't told apart. Wavenumbers are with the slab held still, so by the reduced mass the stretch of a bond to one of its atoms is too low, by up to about half where that atom is much the lighter. The layer is held still too, so the stretch of a heavy atom's bond to one of its light atoms can be several times too low. The layer's copies are spectators, and whatever the equation names is added to them. Every structure has that same count, which stay whole on the slab but are arranged anew, and its energy is taken against the layer alone, as its own search arranged it, which needn't be the lowest way. What is added can squeeze the spectators into the rest of a small cell, which can cost more than on a wide face at this coverage. Only a metal atom that is added, bare or in a complex, may bond to spectators, and not if one of its ligands is their like. Any other bond to one counts as another species, and so as another step. Whether such a layer would form, or last at a process's temperature, isn't tested here. Each reactant and product is at its lowest found, in a cell of its own with the whole layer.", "the_layer_alone_in_rev-vdW-DF2": {"copies_by_their_bonds": {"C to 1 Ru (×3)": 2, "C to 1 Ru; C to 2 Ru (×2)": 1}}, "search": "The learned potential PET-MAD began 18 scans and 40 guesses with the bonds half made, tried tops in 64 further arrangements of the spectators, and refined the lowest. DFT tried 3 of its lowest paths, and a lower one may exist. Moves between sites, of the spectators too, are taken to be faster than the step.", "known_errors": ["Against 15 barriers of small molecules on Ru, Rh, Ir and NiAl, derived from measurements (three are those of functionals that match molecular beams, one of them RPBE), the mean absolute error was 0.41 eV (46% of the mean size) in rev-vdW-DF2, 0.50 (55%) in r²SCAN+rVV10, 0.35 (39%) in optB88-vdW and 0.16 (18%) in RPBE. On average rev-vdW-DF2 put the 7 from the gas 0.56 eV (77%) too low, the 5 splittings on the surface 0.29 eV (31%) too low and the 3 recombinations 0.28 eV (22%) too high. In rev-vdW-DF2, 29 differences between them of over 0.2 eV (0.87 on average) were 58% off, and 86% had the right sign. So rev-vdW-DF2 missed our pass mark (0.2 eV and 25%, with differences under 50% off and 85% right in sign). RPBE met it. Trends between faces are barely tested. No measured case had a halogen, a precursor or a large ligand, or was on Mo or a silicide.", "That check is of clean faces. Among spectators only two values were checked, water's binding among O on Ru and CO's barrier to burning among O on Rh (with 0.44 of a layer, against the measured 0.5), and the mean absolute error was 0.18 eV (20% of the mean size) in rev-vdW-DF2, 0.33 (37%) in r²SCAN+rVV10, 0.18 (21%) in optB88-vdW and 0.27 (30%) in RPBE. These are too few for a pass.", "A lower arrangement may exist. A fragment that is no step's reactant has seldom had such a start.", "Of 161 random states and tops on covered faces, a search twice as long from another seed found one lower by over 0.1 eV for 29 (18%), by 1.12 eV at most, and only a higher one for 25. It found one for 1 of the 2 that had none.", "In 14 random cases with no spin in the narrower cells, VASP's r²SCAN+rVV10 gave the saddles' heights over their two ends within 0.008 eV of this program's on average (1.0% of their mean size), and 0.04 eV at worst."], "outcome": "The top is a saddle that was converged on DFT's forces, with a negative curvature along its mode. DFT relaxations from its two sides gave the structures before and after it. Those could stop at 0.05 eV/Å, so either may be a shelf and no true minimum.", "top_above_the_reactants_eV": {"covered": {"rev-vdW-DF2": 0.59, "r²SCAN+rVV10": 0.62, "optB88-vdW": 0.64, "RPBE": 0.68, "range": "0.09 eV, 14% of their mean size (0.05 eV without RPBE)"}, "clean": {"rev-vdW-DF2": 0.81, "r²SCAN+rVV10": 0.87, "optB88-vdW": 0.84, "RPBE": 0.89}}, "top_above_the_free_molecule_eV": {"covered": {"rev-vdW-DF2": 0.14, "r²SCAN+rVV10": 0.04, "optB88-vdW": 0.2, "RPBE": 0.83, "range": "0.79 eV, 261% of their mean size (0.16 eV without RPBE)", "signs": "agree"}, "clean": {"rev-vdW-DF2": 0.2, "r²SCAN+rVV10": 0.12, "optB88-vdW": 0.23, "RPBE": 0.72}}, "top_above_the_products_eV": {"covered": {"rev-vdW-DF2": 1.18, "r²SCAN+rVV10": 1.34, "optB88-vdW": 1.16, "RPBE": 0.99, "range": "0.35 eV, 30% of their mean size (0.18 eV without RPBE)"}, "clean": {"rev-vdW-DF2": 1.34, "r²SCAN+rVV10": 1.49, "optB88-vdW": 1.33, "RPBE": 1.17}}, "reaction_energy_eV": {"covered": {"rev-vdW-DF2": -0.59, "r²SCAN+rVV10": -0.73, "optB88-vdW": -0.52, "RPBE": -0.31, "range": "0.42 eV, 78% of their mean size (0.21 eV without RPBE)", "signs": "agree"}, "clean": {"rev-vdW-DF2": -0.53, "r²SCAN+rVV10": -0.62, "optB88-vdW": -0.49, "RPBE": -0.28}}, "rise_of_the_top_from_the_clean_face_eV": {"rev-vdW-DF2": -0.05, "r²SCAN+rVV10": -0.08, "optB88-vdW": -0.03, "RPBE": 0.12, "range": "0.20 eV, of values near zero (0.05 eV without RPBE)", "signs": "differ, but only by RPBE's"}, "rates": {"about": "By transition-state theory, at kT/h over the highest in free energy of the top and the two sides, with no tunnelling, diffusion or count of equivalent paths. Where two fragments meet, a constant is per site, and is to be multiplied by both coverages. The adsorbate's atoms vibrate harmonically on a rigid slab, with imaginary modes and those under 50 cm⁻¹ raised to that, which understates the entropy of what is loosely bound. They leave out the layer's own vibrations and the entropy of its arrangements.", "°C": [200, 300, 400], "forward": {"rev-vdW-DF2_zero_point_change_to_the_top_eV": -0.2, "rev-vdW-DF2_prefactor_over_the_top_at_300_°C_per_s": "2.1e+12", "log10_rate_constant_per_s": {"rev-vdW-DF2": [8.1, 8.8, 9.4], "r²SCAN+rVV10": [7.8, 8.6, 9.2], "optB88-vdW": [7.5, 8.4, 9.0], "RPBE": [7.1, 8.1, 8.7], "range": [1.0, 0.7, 0.7], "range_without_RPBE": [0.6, 0.4, 0.4]}}, "backward": {"rev-vdW-DF2_zero_point_change_to_the_top_eV": -0.09, "rev-vdW-DF2_prefactor_over_the_top_at_300_°C_per_s": "2.1e+13", "log10_rate_constant_per_s": {"rev-vdW-DF2": [1.6, 3.7, 5.2], "r²SCAN+rVV10": [-0.2, 2.3, 4.0], "optB88-vdW": [1.8, 3.9, 5.4], "RPBE": [3.6, 5.4, 6.7], "range": [3.8, 3.1, 2.7], "range_without_RPBE": [2.0, 1.6, 1.4]}}, "from_the_gas": {"about": "Of an ideal gas that is trapped at every collision, and then either leaves or takes this step, on 15 sites a nm². It assumes a free way to where the path begins, which may be a ready hole in the layer, so the real chance may be orders of magnitude lower.", "collisions_per_site_and_s_at_10_Pa": [19000.0, 17000.0, 16000.0], "log10_chance_per_collision_if_the_way_in_is_free": {"rev-vdW-DF2": [-2.8, -2.7, -2.6], "r²SCAN+rVV10": [-1.7, -1.8, -1.9], "optB88-vdW": [-3.4, -3.2, -3.0], "RPBE": [-10.1, -8.8, -7.7], "range": [8.4, 7.0, 5.8], "range_without_RPBE": [1.7, 1.4, 1.1]}}}, "in_rev-vdW-DF2": {"apart": {"H2O*": "no bond to the slab", "H*": "H to 3 Ru", "OH*": "O to 2 Ru"}, "along_the_path": {"before": {"eV_against_the_top_on_the_structures_mesh": -0.59, "parting_O1–H3_Å": 0.99, "bonded": "no bond to the slab"}, "top": {"eV_against_the_top_on_the_structures_mesh": 0.0, "parting_O1–H3_Å": 1.42, "bonded": "O to 1 Ru; H to 1 Ru"}, "after": {"eV_against_the_top_on_the_structures_mesh": -0.92, "parting_O1–H3_Å": 3.02, "bonded": "O to 2 Ru; H to 3 Ru"}}, "at_the_top": {"bonds_to_the_slab_Å": {"O1–Ru(s)": [2.18], "H3–Ru(s)": [2.01]}, "own_bonds_Å": {"O1–H2": 0.98}, "bader_charge_e": -0.41, "bader_charges_e": {"O1": -1.02, "H2": 0.51, "H3": 0.1}, "work_function_eV": {"the_layer_alone": 3.92, "with_it": 4.01}, "wavenumbers_cm-1": "1145i 136 167 311 339 604 763 872 3584", "to_the_nearest_spectators_Å": ["H2–H(l) 2.36", "O1–H(l) 2.55", "H3–H(l) 2.57"], "structure_Å": "O1 0.00 0.00 2.09; H2 0.91 0.11 2.42; H3 0.10 -1.14 1.26; Ru(s) 0.08 0.45 -0.04; Ru(s) 1.41 -1.91 -0.06; H(l) 3.24 0.27 2.06; H(l) -0.57 2.42 2.63; H(l) -0.14 -3.32 2.60"}}, "notes": ["H2O* is bound differently on the clean face (O to 1 Ru), so the two faces' values are of unlike states.", "In RPBE the reactant lies above the free molecule at this structure, so barriers and rates from that state mean little there."], "doubts": ["The barrier to getting through the layer from the gas has no estimate here, and may be what limits this step."], "run_times": ["a search for a fragment's layers with the learned potential PET-MAD (136 atoms): 3,846 s on 16 vCPUs (AMD EPYC).", "anneals by molecular dynamics, and relaxations with a learned potential, and not DFT (88 atoms): 125 s on one shared H100.", "relaxations with a learned potential, and not DFT (88 atoms): 2 s on one shared H100.", "rev-vdW-DF2 relaxation of a slab in our DFT code, 4 runs (88 atoms): 64 to 194 s each on 16 vCPUs (AMD EPYC).", "rev-vdW-DF2 single point on a slab in our DFT code, with a search for lower electronic states, 4 runs (88 to 91 atoms): 33 to 490 s each on 16 vCPUs (AMD EPYC, Intel Xeon).", "a search for a fragment's poses with the learned potential PET-MAD (67 atoms): 61 s on 16 vCPUs (AMD EPYC).", "a search for a step's saddles with the learned potential PET-MAD, 2 runs (67 to 91 atoms): 296 to 727 s each on 16 vCPUs (AMD EPYC, Intel Xeon).", "a search for a fragment's poses among spectators with the learned potential PET-MAD (91 atoms): 379 s on 16 vCPUs (AMD EPYC).", "rev-vdW-DF2 search for a saddle and its ends in our DFT code, with the learned potential PET-MAD choosing the steps (91 atoms): 1,422 s on 16 vCPUs (Intel Xeon).", "r²SCAN+rVV10 single point on a slab in our DFT code, with a search for lower electronic states, 2 runs (88 to 91 atoms): 179 to 334 s each on 16 vCPUs (Intel Xeon).", "optB88-vdW single point on a slab in our DFT code, with a search for lower electronic states, 2 runs (88 to 91 atoms): 71 to 106 s each on 16 vCPUs (Intel Xeon).", "RPBE single point on a slab in our DFT code, with a search for lower electronic states, 2 runs (88 to 91 atoms): 63 to 78 s each on 16 vCPUs (Intel Xeon).", "rev-vdW-DF2 force constants of an adsorbate by finite differences in our DFT code (91 atoms): 287 s on 16 vCPUs (AMD EPYC)."]}